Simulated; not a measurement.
{"formula": "Cs6BaBr8", "space_group": "R-3", "property": "relaxed structure and formation energy", "method": {"name": "r²SCAN+rVV10", "program": "dft", "known_error": "On compounds with a large volume per atom in our tests, it missed measured formation enthalpies by 0.06 eV per atom and volumes by 1.7% on average. Its competing phases and elements may have used any of our builds. Put on one zero, their energies agreed within 0.13 meV per atom in nine of ten, but about one magnetic run in fifty ended in another state."}, "notes": ["A learned potential took the relaxation's first steps, and DFT finished it. No distortion of lower symmetry was looked for, except any that an order of spins or orbitals brings, so the crystal may be unstable against one.", "The hull is built from a list of measured and predicted phases of these elements, in the same method. Most of those were relaxed by a learned potential and then loosely by DFT, which in a few left the potential's cell as it was.", "A label such as Br1 counts that element's sites, in the structure's order.", "The formation energy is relative to bcc Cs, bcc Ba and solid Br₂.", "Our list of phases has no other structure of this formula, so none was compared.", "The gap of a halide in r²SCAN+rVV10 is typically 25 to 35% too narrow, by our tests."], "values": {"formation_energy_eV_per_atom": -2.109, "energy_above_hull_meV_per_atom": 52, "cohesive_energy_eV_per_atom": 3.36, "band_gap_eV": 4.69, "gap_is_direct": false, "least_direct_gap_eV": 4.72, "density_g_per_cm3": 3.91, "volume_Å3_per_atom": 44.51, "magnetic_order": "none", "dimensions_of_bonding": 3, "is_polar": false, "nearest_neighbours_Å": {"Ba–Br": 3.19, "Cs–Br": 3.59}, "neighbours": {"Cs": "7 Br at 3.59 to 3.80 Å", "Ba": "6 Br at 3.19 Å [BaBr₆ octahedron]", "Br1": "6 Cs (3 at 3.61 and 3 at 3.66 Å)", "Br2": "1 Ba at 3.19 Å and 5 Cs at 3.59 to 3.80 Å"}, "lowest_mixture_of_other_formulas": [{"formula": "CsBr", "space_group": "Pm-3m", "share_of_atoms": 0.733, "formation_energy_eV_per_atom": -2.06, "structure_is_from": "the Materials Project"}, {"formula": "CsBa2Br5", "space_group": "P2_1/c", "share_of_atoms": 0.267, "formation_energy_eV_per_atom": -2.438, "structure_is_from": "the Materials Project"}], "energy_above_that_mixture_meV_per_atom": 52}, "structure": {"cell": {"a": 10.485, "c": 21.04}, "sites": [["Cs", "18f", 0.0146, 0.4063, 0.9193], ["Ba", "3a", 0, 0, 0], ["Br", "6c", 0, 0, 0.3418], ["Br", "18f", 0.0075, 0.2565, 0.0844]], "relaxed_in": "r²SCAN+rVV10", "before_relaxation": {"source": "a calculated one from the Alexandria database", "space_group": "R-3", "cell": {"a": 10.717, "c": 21.666}, "sites": [["Cs", "18f", 0.0177, 0.4071, 0.9188], ["Ba", "3a", 0, 0, 0], ["Br", "6c", 0, 0, 0.3401], ["Br", "18f", 0.0107, 0.2551, 0.0843]]}}, "notes_on_the_results": {"notes": ["The relaxed crystal is itself among the listed phases, one from Alexandria.", "No moments survive from a start with parallel spins.", "The band gap is indirect, from the zone-boundary point k = (0, 0, 1.5) to Γ. The least direct gap lies at Γ. Here k is in the reciprocal axes of the conventional cell."]}, "run_times": {"relaxation_and_ground_state": ["The learned potential PET-MAD, first guess at the structure, which DFT may not use (15 atoms): 13 s on 4 vCPUs (Intel Xeon).", "r²SCAN+rVV10 single point (15 atoms, 3×3×3 k-mesh, spin-polarised): 12 s on 4 vCPUs (AMD EPYC 9R45).", "r²SCAN+rVV10 relaxation, 2 runs (15 atoms): 16 s (3×3×3 k-mesh, 6 steps) and 18 s (4×4×4 k-mesh, 2 steps) on 16 vCPUs (AMD EPYC).", "r²SCAN+rVV10 single point with band energies, 2 runs (15 atoms, 3×3×3 k-mesh): 20 s (bands at 13 k-points) and 26 s (bands at 28 k-points) on 4 vCPUs (Intel Xeon).", "Together these used 14 vCPU-minutes."]}}